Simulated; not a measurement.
{"formula": "Ti3TaFe2", "space_group": "P4/mmm", "property": "electric field gradients and quadrupole couplings", "method": {"name": "r²SCAN", "program": "dft", "known_error": "In our tests on 74 crystals, none a known magnet or with a U, 83 quadrupole couplings lay typically 10% from the measured ones, but small ones can be far off, and in four salts with nearly degenerate d orbitals Fe's Mössbauer splittings were mostly 1.6 to 3 times too large."}, "notes": ["The gradients are for atoms at rest. Vzz is the tensor's principal value of largest size. A coupling is the size of eQVzz/h, for the isotope's tabulated quadrupole moment Q (Stone, IAEA, INDC(NDS)-0833, 2021). A site's number counts its element's sites in the structure's order.", "Spin–orbit coupling is left out, which can move the gradients at and beside Ta. In our tests it moved some heavy elements' by next to nothing, and Bi's in Bi₂Se₃ by over half.", "The gradients are those of the magnetic state, whose order, uneven filling of the orbitals or slight distortion can give a site a gradient or an asymmetry that the structure's symmetry forbids. Where it makes a site's atoms differ, the largest is given. An NQR line leaves out the hyperfine field of that order, which would split it.", "The remaining notes are on the crystal's structure and ground state.", "r²SCAN puts the magnetic metals Cr, Fe and Co too low in energy beside many of their compounds, so one that has been made can seem unstable, most of all where that element is among its competing phases.", "r²SCAN can give a metal moments that are too large, or that the real one lacks, and can choose the wrong order."], "caution": "Some of these results are doubtful; see the notes after them.", "values": {"sites": {"Ti1": {"Vzz_1e21_V_per_m2": -0.07, "asymmetry": 0.0, "Vzz_axis": "along c", "isotope": "49Ti", "quadrupole_coupling_size_MHz": 0.44, "highest_NQR_line_MHz": 0.094}, "Ti2": {"Vzz_1e21_V_per_m2": 0.32, "asymmetry": 0.0, "Vzz_axis": "along c", "isotope": "49Ti", "quadrupole_coupling_size_MHz": 1.94, "highest_NQR_line_MHz": 0.415}, "Ta": {"Vzz_1e21_V_per_m2": 3.77, "asymmetry": 0.0, "isotope": "181Ta", "quadrupole_coupling_size_MHz": 289, "highest_NQR_line_MHz": 62.0}, "Fe": {"Vzz_1e21_V_per_m2": 0.09, "asymmetry": 0.0}}}, "structure": {"cell": {"a": 2.983, "c": 9.797}, "sites": [["Ti", "1a", 0, 0, 0], ["Ti", "2g", 0, 0, 0.2973], ["Ta", "1d", 0.5, 0.5, 0.5], ["Fe", "2h", 0.5, 0.5, 0.152]], "relaxed_in": "r²SCAN", "starting_structure": "a calculated one from the Alexandria database"}, "ground_state": {"method": "r²SCAN", "program": "dft", "energy_above_hull_meV_per_atom": 40, "magnetic_order": "ferrimagnetic", "kind_of_order_is_decided_in_this_method": false}, "notes_on_the_results": {"notes": ["At Ta and Fe, a coarser mesh of k-points may change the gradient by up to a quarter, or by 0.04 × 10²¹ V/m² where it is small.", "The remaining notes are on the crystal's structure and ground state.", "The magnetic order is undecided, since the lowest states are too close to rank with confidence."]}, "run_times": {"this_property": ["r²SCAN single point with electric field gradients, 2 runs (6 atoms, spin-polarised): 46 s (2,250 k-points) and 57 s (4,332 k-points) on 16 vCPUs (AMD EPYC)."]}}